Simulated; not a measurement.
{"formula": "YFe10Si2", "space_group": "Immm", "property": "relaxed structure and formation energy", "method": {"name": "r²SCAN", "program": "dft", "known_error": "On magnetic metals in our tests, it missed measured formation enthalpies by 0.08 eV per atom and volumes by 2% on average. Its competing phases and elements may have used any of our builds. Put on one zero, their energies agreed within 0.13 meV per atom in nine of ten, but about one magnetic run in fifty ended in another state."}, "notes": ["A learned potential took the relaxation's first steps, and DFT finished it. No distortion of lower symmetry was looked for, except any that an order of spins or orbitals brings, so the crystal may be unstable against one.", "The hull is built from a list of measured and predicted phases of these elements, in the same method. Most of those were relaxed by a learned potential and then loosely by DFT, which in a few left the potential's cell as it was.", "In our tests the cohesive energies of 22 transition metals missed by 0.4 eV per atom on average, and a compound carries its elements' errors in proportion.", "The states at the Fermi level are averaged over about 0.1 eV.", "A label such as Fe1 counts that element's sites, in the structure's order.", "The formation energy is relative to hcp Y (ferromagnetic in r²SCAN, unlike the real metal; the moments lower that metal by about 40 meV per Y atom), ferromagnetic bcc Fe and diamond Si.", "Our list of phases has no other structure of this formula, so none was compared.", "The relaxed crystal is itself among the listed phases, one from the Materials Project.", "r²SCAN puts the magnetic metals Cr, Fe and Co too low in energy beside many of their compounds, so one that has been made can seem unstable, most of all where that element is among its competing phases. In our tests, the formation energies of CoSb, Co₂P, Zr₂Co, HfCo₂, FeGe, FeSi and Cr₃Si lay about 0.1 to 0.2 eV per atom above measured ones, but those of Pt's alloys with Cr or Fe (CrPt₃, FePt, FePt₃ and Fe₃Pt) lay about as far below.", "r²SCAN can give a metal moments that are too large, or that the real one lacks, and can choose the wrong order."], "structure": {"cell": {"a": 4.776, "b": 8.366, "c": 8.423}, "sites": [["Y", "2a", 0, 0, 0], ["Fe", "4g", 0, 0.3557, 0], ["Fe", "4h", 0, 0.2843, 0.5], ["Fe", "4i", 0, 0, 0.3594], ["Fe", "8k", 0.25, 0.25, 0.25], ["Si", "4j", 0.5, 0, 0.2335]], "relaxed_in": "r²SCAN", "before_relaxation": {"source": "a calculated one from the Materials Project", "space_group": "Immm", "cell": {"a": 4.752, "b": 8.302, "c": 8.36}, "sites": [["Y", "2a", 0, 0, 0], ["Fe", "4g", 0, 0.3549, 0], ["Fe", "4h", 0, 0.2897, 0.5], ["Fe", "4i", 0, 0, 0.3616], ["Fe", "8k", 0.25, 0.25, 0.25], ["Si", "4j", 0.5, 0, 0.2356]]}}, "values": {"formation_energy_eV_per_atom": -0.188, "energy_above_hull_meV_per_atom": 38, "cohesive_energy_eV_per_atom": 4.81, "band_gap_eV": 0.0, "states_at_fermi_level_per_eV_per_atom": 0.59, "unenhanced_sommerfeld_coefficient_mJ_per_K2_per_mol_of_atoms": 1.4, "density_g_per_cm3": 6.94, "volume_Å3_per_atom": 12.94, "magnetic_order": "ferromagnetic", "kind_of_order_is_decided_in_this_method": true, "net_moment_μB_per_formula_unit": 24.22, "dimensions_of_bonding": 3, "is_polar": false, "nearest_neighbours_Å": {"Fe–Fe": 2.37, "Fe–Si": 2.41, "Y–Fe": 2.98}, "neighbours": {"Y": "16 Fe at 2.98 to 3.20 Å and 4 Si at 3.09 Å", "Fe1": "11 Fe at 2.41 to 2.93 Å, 2 Si at 2.55 Å and 1 Y at 2.98 Å", "Fe2": "8 Fe (4 at 2.44 and 4 at 2.66 Å), 2 Si at 2.67 Å and 2 Y at 2.99 Å", "Fe3": "11 Fe at 2.37 to 2.93 Å, 2 Si at 2.61 Å and 1 Y at 3.03 Å", "Fe4": "8 Fe (2 at 2.39, 2 at 2.44 and 4 at 2.58 Å), 2 Si at 2.41 Å and 2 Y at 3.20 Å [icosahedron]", "Si": "10 Fe at 2.41 to 2.67 Å and 2 Y at 3.09 Å [distorted icosahedron]"}, "shortest_distances_of_other_pairs_Å": {"Si–Si": 3.93}, "lowest_mixture_of_other_formulas": [{"formula": "Fe", "share_of_atoms": 0.538}, {"formula": "YFe3Si2", "space_group": "P6_3/mmc", "share_of_atoms": 0.462, "formation_energy_eV_per_atom": -0.491, "structure_is_from": "Alexandria"}], "energy_above_that_mixture_meV_per_atom": 38}, "measured": ["Measured on YFe10Si2 (ThMn12 type, I4/mmm): saturation moment per atom 1.004 μB (293 K).", "Measured on YFe10Si2 (ThMn12 type, I4/mmm): saturation moment per atom 1.082 μB (77 K)."], "run_times": {"relaxation_and_ground_state": ["The learned potential PET-OMat, first guess at the structure, which DFT may not use (13 atoms): 9 s on 4 vCPUs (Intel Xeon).", "r²SCAN single point, 14 runs: from 15 s (13 atoms, 75 k-points, spin-polarised) to 1.7 min (26 atoms, 128 k-points, spin-polarised, light settings) on 4 vCPUs, summing to 12 min.", "r²SCAN single point, 10 runs (spin-polarised): from 11 s to 48 s (both of those: 13 atoms, 256 k-points, light settings) on 16 vCPUs, summing to 4.5 min.", "r²SCAN single point, 2 runs (spin-polarised, light settings): 3 s (26 atoms, 128 k-points) and 3 s (13 atoms, 256 k-points) on one H100 GPU.", "r²SCAN relaxation (13 atoms, 256 k-points, spin-polarised, 7 steps): 15 s on 16 vCPUs (AMD EPYC).", "r²SCAN relaxation, 2 runs (13 atoms, 256 k-points, spin-polarised, 7 steps): 50 to 90 s each on 4 vCPUs.", "r²SCAN single point (13 atoms, 256 k-points, spin-polarised, light settings): 30 s on 16 vCPUs (Intel Xeon 6975P-C).", "r²SCAN single point with band energies (13 atoms, 540 k-points, bands at 228 k-points, spin-polarised): 2.5 min on 4 vCPUs (Intel Xeon).", "Together these used 2.5 vCPU-hours and 7 s of an H100."]}}